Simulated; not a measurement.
{"film": "amorphous In–Ga–Zn oxide (In:Ga:Zn = 3:1:2)", "defect": "none", "method": "Plane-wave PAW DFT in VASP 6.6.1, with the potentials In_d, Ga_d_GW, Zn, O and H, at 450 eV, in a periodic amorphous cell of about 72 metal atoms, made self-consistent at the one k-point (¼, ¼, ¼). Each run begins with a rough one in PBEsol, which in a charged cell gives a BRMIX warning, as it starts from neutral atoms. Every run is a single point at a structure that r²SCAN relaxed in our DFT code, in a cell that a learned potential had quenched. r²SCAN and LAK are meta-GGAs, and HSE06 is a screened hybrid. A quadrupole coupling, as NMR sees it, is C_Q = eQV_zz/h, where V_zz is the largest principal value in size of the electric field gradient at the nucleus, with the atoms at rest and no spin. η is that tensor's asymmetry, from 0 to 1, and near 1 the sign of C_Q means little. Q is 2.85783 for ²H, −25.58 for ¹⁷O, 772 for ¹¹⁵In, 107 for ⁷¹Ga and 122 for ⁶⁷Zn, in mb (Pyykkö, Mol. Phys. 116, 1328, 2018), the last good to 8%. The cores are frozen, so their polarisation is left out. Semicore r²SCAN frees the s and p shells under the metals' d shells, with their _sv_GW potentials at 520 eV. In, Ga and Zn count as bonded to O within 2.65, 2.35 and 2.5 Å, and to H within 2.45, 2.2 and 2.25, and H to O within 1.3.", "film's_making": "The film is modelled by 7 cubic, periodic and stoichiometric cells of 168 atoms, with no surface and no hydrogen of their own. A learned potential cooled each from a melt, at 10 K/ps from 1,900 to 700 K, at no pressure. 1 more of this film's cells was dropped for beginning to crystallise. r²SCAN relaxed the cells to zero pressure, though a cube keeps a shear stress of about 1 GPa, and aged them: it put a vacancy (neutral, and +2) or a proton at each O, or a hydride beside each metal atom, relaxed, undid that and relaxed again, and kept any form that was over 0.04 eV lower with no O–O or metal–metal bond. A wider search can still find lower ones. A sputtered or ALD film isn't made so, and its structure may differ.", "known_errors": "Against PySCF's r²SCAN with all electrons in 11 small molecules, the gradients at In, Ga and Zn were on average 10 to 12% too small with the usual potentials, and 2 to 4% with semicore ones, which free the next s and p shells. With either they were about 4% too small at O, and 3% too large at H. In four cells of amorphous InGaZnO₄, semicore potentials raised In's by 10%, Ga's by 9% and Zn's by 4%. No value here is corrected for that. In five defects' cells with the usual potentials, a cutoff of 600 eV or four k-points moved an element's in r²SCAN by under 1% on average. No larger cell was tried, and no second code has repeated a film.", "lab_check": "Against seven measured couplings of Zn, Ga and O in crystalline oxides and hydroxides, r²SCAN's median miss was 20%, which misses our bar of 15%, LAK's 20% and HSE06's 18%. r²SCAN's were 20 to 26% too small at three Ga, 43% at the one Zn, and up to 17% too large at three O. With semicore potentials, which we tried afterwards, its median miss was 18%. We found none at In or H, or in a film.", "series": "Quadrupole couplings: perfect cells of amorphous In–Ga–Zn oxide (In:Ga:Zn = 3:1:2)", "cell": {"name": "cell 4", "atoms": "In36 Ga12 Zn24 O96", "side_Å": 12.93, "film's_density_g/cm³": 6.19}, "¹¹⁵In": {"columns": "the atom (and its neighbours), its shortest and longest bonds in Å, C_Q in MHz in r²SCAN, LAK, HSE06 and semicore r²SCAN, and η in r²SCAN", "rows": ["0 (5 O) 2.02 2.25 -209 -207 -221 -215 0.34", "1 (5 O) 2.07 2.28 -295 -294 -312 -322 0.80", "2 (6 O) 2.15 2.28 164 162 173 190 0.36", "3 (6 O) 2.07 2.41 210 207 223 240 0.68", "4 (6 O) 2.07 2.36 -214 -211 -225 -229 0.68", "5 (6 O) 2.14 2.42 129 128 135 137 0.61", "6 (6 O) 2.05 2.41 -306 -304 -322 332 0.99", "7 (6 O) 2.08 2.56 -198 -195 -209 -208 0.31", "8 (5 O) 2.10 2.20 -148 -145 -157 -173 0.96", "9 (6 O) 2.04 2.63 -151 -150 -157 171 1.00", "10 (6 O) 2.11 2.47 174 173 183 198 0.65", "11 (5 O) 2.04 2.26 227 224 238 -238 0.95", "12 (5 O) 2.07 2.26 331 327 349 368 0.33", "13 (5 O) 2.04 2.24 335 332 350 362 0.49", "14 (5 O) 2.04 2.25 198 194 209 210 0.78", "15 (6 O) 2.12 2.30 -75 -75 -79 -88 0.66", "16 (5 O) 2.04 2.35 405 400 426 448 0.61", "17 (4 O) 1.99 2.17 -358 -353 -384 -385 0.44", "18 (6 O) 2.08 2.29 191 189 199 199 0.35", "19 (5 O) 2.01 2.26 -388 -386 -409 -409 0.71", "20 (6 O) 2.09 2.55 205 203 213 227 0.70", "21 (5 O) 2.07 2.41 -268 -266 -286 306 0.96", "22 (5 O) 2.04 2.21 -192 -191 -205 -209 0.28", "23 (6 O) 2.08 2.32 -150 -149 -158 -156 0.71", "24 (5 O) 2.09 2.36 -239 -237 -254 -262 0.11", "25 (5 O) 2.02 2.24 -106 -104 -113 -106 0.33", "26 (5 O) 2.11 2.28 96 95 102 106 0.22", "27 (6 O) 2.14 2.29 165 163 174 187 0.73", "28 (5 O) 2.08 2.23 -142 -140 -153 165 0.93", "29 (6 O) 2.11 2.49 -185 -185 -195 -196 0.73", "30 (6 O) 2.12 2.34 -162 -161 -171 -172 0.39", "31 (6 O) 2.07 2.52 -246 -244 -259 -251 0.48", "32 (5 O) 2.10 2.13 311 306 327 352 0.12", "33 (6 O) 2.09 2.63 295 293 310 313 0.79", "34 (6 O) 2.08 2.60 216 216 225 232 0.54", "35 (6 O) 2.10 2.38 -246 -243 -259 -262 0.66"], "mean_size_of_C_Q_MHz": {"all": {"r²SCAN": 220, "LAK": 218, "HSE06": 232, "semicore r²SCAN": 240}, "the 16 with 5 O": {"r²SCAN": 243, "LAK": 241, "HSE06": 257, "semicore r²SCAN": 266}, "the 19 with 6 O": {"r²SCAN": 194, "LAK": 192, "HSE06": 204, "semicore r²SCAN": 210}}}, "⁷¹Ga": {"columns": "the atom (and its neighbours), its shortest and longest bonds in Å, C_Q in MHz in r²SCAN, LAK, HSE06 and semicore r²SCAN, and η in r²SCAN", "rows": ["36 (4 O) 1.81 1.88 13.3 13.3 13.8 14.9 0.89", "37 (4 O) 1.82 1.94 20.2 20.4 20.8 21.8 0.65", "38 (4 O) 1.83 1.88 15.3 15.3 15.8 16.4 0.36", "39 (4 O) 1.84 1.88 9.8 9.8 10.3 11.1 0.17", "40 (4 O) 1.81 1.85 9.6 9.6 10.1 10.5 0.68", "41 (4 O) 1.79 1.95 24.2 24.5 25.2 26.4 0.59", "42 (4 O) 1.84 1.88 -14.2 -14.3 -14.7 -15.6 0.57", "43 (5 O) 1.83 2.17 -21.2 -21.4 -22.1 -23.4 0.89", "44 (5 O) 1.87 2.07 -13.1 -13.1 -13.6 -14.0 0.19", "45 (4 O) 1.81 1.88 18.6 18.5 19.3 19.8 0.39", "46 (4 O) 1.82 1.88 -13.4 -13.4 -13.9 -14.9 0.24", "47 (5 O) 1.84 2.24 23.2 23.6 24.2 24.4 0.15"], "mean_size_of_C_Q_MHz": {"all": {"r²SCAN": 16.4, "LAK": 16.4, "HSE06": 17.0, "semicore r²SCAN": 17.8}, "the 9 with 4 O": {"r²SCAN": 15.4, "LAK": 15.5, "HSE06": 16.0, "semicore r²SCAN": 16.8}, "the 3 with 5 O": {"r²SCAN": 19.2, "LAK": 19.4, "HSE06": 20.0, "semicore r²SCAN": 20.6}}}, "⁶⁷Zn": {"columns": "the atom (and its neighbours), its shortest and longest bonds in Å, C_Q in MHz in r²SCAN, LAK, HSE06 and semicore r²SCAN, and η in r²SCAN", "rows": ["48 (5 O) 1.94 2.48 -24.3 -24.7 -25.0 -24.9 0.87", "49 (4 O) 1.96 2.04 16.9 17.3 17.1 17.3 0.07", "50 (4 O) 1.94 2.00 21.6 22.0 21.8 22.1 0.14", "51 (4 O) 1.93 2.02 16.9 17.1 17.2 17.0 0.33", "52 (4 O) 1.96 2.10 -22.4 -22.9 -23.5 -23.9 0.74", "53 (4 O) 1.94 2.10 16.2 16.4 16.4 16.3 0.75", "54 (4 O) 1.87 2.08 21.6 22.0 22.2 21.1 0.65", "55 (4 O) 1.91 2.05 -18.1 -18.4 -18.8 -18.5 0.58", "56 (4 O) 1.90 2.05 24.5 25.0 25.0 24.8 0.33", "57 (5 O) 2.00 2.19 13.5 13.9 13.7 13.6 0.52", "58 (4 O) 1.89 2.11 29.2 29.8 29.5 30.3 0.60", "59 (4 O) 1.94 2.04 14.9 15.0 15.1 15.0 0.79", "60 (4 O) 1.91 2.09 23.0 23.3 -23.6 24.2 0.99", "61 (5 O) 1.95 2.12 -19.1 -19.4 -19.7 -18.9 0.24", "62 (4 O) 1.92 2.00 12.9 13.0 13.1 13.4 0.14", "63 (5 O) 1.96 2.21 -20.5 -20.8 -21.2 -19.8 0.22", "64 (4 O) 1.90 2.05 -19.2 -19.3 -20.0 19.5 0.95", "65 (4 O) 1.97 2.07 27.7 28.2 27.8 28.9 0.33", "66 (4 O) 1.94 1.99 11.4 11.7 11.7 11.7 0.42", "67 (5 O) 1.88 2.45 -22.5 -22.9 -23.5 -22.4 0.35", "68 (4 O) 1.94 2.12 18.0 18.4 18.4 19.1 0.78", "69 (5 O) 2.02 2.12 -18.0 -18.3 -18.3 -18.1 0.09", "70 (4 O) 1.90 2.06 33.8 34.4 34.1 34.8 0.50", "71 (4 O) 1.92 2.29 34.6 35.2 35.3 36.1 0.80"], "mean_size_of_C_Q_MHz": {"all": {"r²SCAN": 20.9, "LAK": 21.2, "HSE06": 21.3, "semicore r²SCAN": 21.3}, "the 18 with 4 O": {"r²SCAN": 21.3, "LAK": 21.6, "HSE06": 21.7, "semicore r²SCAN": 21.9}, "the 6 with 5 O": {"r²SCAN": 19.6, "LAK": 20.0, "HSE06": 20.2, "semicore r²SCAN": 19.6}}}, "¹⁷O": {"columns": "the atom (and its neighbours), its shortest and longest bonds in Å, C_Q in MHz in r²SCAN, LAK, HSE06 and semicore r²SCAN, and η in r²SCAN", "rows": ["72 (In2GaZn) 1.92 2.31 2.61 2.56 2.70 2.61 0.95", "73 (In2GaZn) 1.88 2.27 -2.24 -2.14 -2.33 -2.24 0.92", "74 (In2Ga) 1.85 2.13 4.18 3.90 4.40 4.19 0.50", "75 (In2Zn) 1.94 2.18 2.38 2.12 2.62 2.39 0.59", "76 (In2Ga) 1.85 2.17 4.39 4.06 4.64 4.40 0.78", "77 (In3Zn) 2.09 2.36 3.60 3.35 3.82 3.60 0.72", "78 (In2Ga) 1.81 2.08 4.29 3.87 4.59 4.29 0.29", "79 (Ga2Zn) 1.83 1.94 5.62 5.24 5.83 5.63 0.34", "80 (In2Ga) 1.83 2.15 5.51 5.08 5.80 5.52 0.41", "81 (GaZn3) 1.88 2.10 3.18 3.05 3.27 3.18 0.97", "82 (In3Zn) 1.99 2.24 2.67 2.57 2.82 2.67 0.67", "83 (InGaZn) 1.82 2.25 5.18 4.89 5.38 5.18 0.45", "84 (In3Zn) 2.11 2.56 3.86 3.60 4.11 3.86 0.64", "85 (In2Ga) 1.91 2.10 5.08 4.74 5.30 5.08 0.10", "86 (InGaZn2) 1.88 2.32 -2.49 -2.45 -2.52 -2.48 0.28", "87 (In4) 2.07 2.42 -3.24 -3.00 -3.43 -3.24 0.38", "88 (In2Zn) 1.88 2.07 5.05 4.56 5.35 5.05 0.56", "89 (In3) 2.01 2.09 5.50 5.04 5.81 5.50 0.32", "90 (In2Zn2) 2.00 2.26 2.47 2.36 2.62 2.48 0.51", "91 (In2GaZn) 1.84 2.60 4.25 4.04 4.36 4.24 0.32", "92 (In3) 2.04 2.16 5.02 4.57 5.32 5.02 0.36", "93 (In2Zn2) 1.96 2.18 1.76 1.61 1.91 1.76 0.86", "94 (In3Zn) 2.01 2.23 -1.68 -1.69 -1.73 -1.66 0.48", "95 (In3Ga) 2.11 2.32 2.13 1.92 2.34 2.13 0.19", "96 (In3) 2.08 2.10 5.01 4.68 5.24 5.01 0.54", "97 (In3) 2.07 2.14 2.65 2.44 2.85 2.64 0.82", "98 (In2Zn2) 2.05 2.18 -1.57 -1.49 -1.64 -1.56 0.39", "99 (InZn3) 1.94 2.13 -1.83 -1.87 -1.87 -1.81 0.18", "100 (In2Zn) 1.92 2.15 -4.84 -4.49 -5.18 -4.83 0.96", "101 (Ga2Zn) 1.88 2.07 4.10 3.89 4.22 4.10 0.63", "102 (InZn3) 1.96 2.14 3.37 3.18 3.50 3.35 0.81", "103 (In3Zn) 2.02 2.26 -2.10 -1.94 -2.28 -2.10 0.38", "104 (In3Ga) 2.10 2.36 -3.33 -3.14 -3.49 -3.30 0.50", "105 (InZn3) 1.99 2.11 -2.63 -2.55 -2.75 -2.61 0.41", "106 (In2Ga) 1.83 2.21 5.01 4.61 5.30 5.02 0.20", "107 (In3Ga) 1.88 2.28 3.57 3.43 3.68 3.56 0.25", "108 (In2Ga) 1.87 2.17 5.52 5.12 5.82 5.53 0.39", "109 (In3Zn) 2.02 2.26 3.79 3.53 3.99 3.79 0.16", "110 (In2GaZn) 1.79 2.29 -3.39 -3.21 -3.53 -3.37 0.52", "111 (GaZn2) 1.79 2.05 -2.22 -2.10 -2.32 -2.23 0.85", "112 (InGaZn) 1.84 2.10 5.88 5.53 6.10 5.88 0.45", "113 (In2Ga) 1.84 2.10 4.87 4.55 5.11 4.87 0.18", "114 (In3Zn) 2.00 2.24 -2.63 -2.47 2.80 -2.62 0.98", "115 (In2Zn) 1.96 2.07 -4.25 -3.92 -4.56 -4.25 0.62", "116 (GaZn3) 1.84 2.16 -3.66 -3.50 -3.83 -3.67 0.25", "117 (In2Ga) 1.84 2.16 6.13 5.80 6.31 6.13 0.38", "118 (Ga2Zn) 1.81 1.91 2.40 2.13 2.57 2.41 0.58", "119 (GaZn3) 1.83 2.07 2.38 2.23 2.50 2.39 0.95", "120 (In4) 2.09 2.19 2.28 2.18 2.35 2.26 0.40", "121 (InZn3) 1.97 2.15 2.25 2.15 2.37 2.24 0.35", "122 (In3) 1.99 2.19 -5.13 -4.73 -5.42 -5.13 0.88", "123 (In3Ga) 1.98 2.17 1.90 1.86 1.96 1.89 0.61", "124 (In3Zn) 2.02 2.26 1.17 1.09 1.31 1.17 0.33", "125 (In2Zn2) 1.96 2.26 -2.70 -2.64 -2.75 -2.69 0.44", "126 (In4) 2.17 2.34 2.22 2.08 2.36 2.22 0.62", "127 (In2Zn2) 1.98 2.16 -2.65 -2.59 -2.70 -2.64 0.64", "128 (In3Zn) 2.01 2.28 -2.80 -2.64 -3.03 -2.80 0.29", "129 (In2Zn2) 1.96 2.16 -0.90 -0.75 -1.00 -0.89 0.42", "130 (In4) 2.10 2.55 3.10 2.77 3.32 3.09 0.15", "131 (In2Zn2) 1.97 2.21 -1.99 -1.85 -2.18 -1.98 0.29", "132 (InGa2) 1.81 2.21 5.04 4.77 5.20 5.06 0.54", "133 (In2GaZn) 1.93 2.47 1.86 1.70 1.96 1.86 0.65", "134 (InGaZn2) 1.84 2.48 4.20 3.97 4.36 4.20 0.37", "135 (InGaZn) 1.86 2.20 5.43 5.01 5.67 5.44 0.22", "136 (InZn3) 1.89 2.29 -3.88 -3.60 -4.11 -3.86 0.24", "137 (In3Ga) 2.16 2.24 3.95 3.76 4.12 3.95 0.29", "138 (In4) 2.10 2.24 -1.63 1.49 -1.75 -1.61 0.93", "139 (InGaZn2) 1.85 2.11 2.70 2.55 2.79 2.71 0.65", "140 (In3Zn) 2.10 2.38 3.43 3.13 3.65 3.43 0.54", "141 (In3Zn) 2.04 2.41 3.22 3.06 3.40 3.22 0.57", "142 (In3Ga) 1.94 2.28 -2.88 -2.77 -2.97 -2.88 0.19", "143 (In2Zn) 2.02 2.18 4.85 4.50 5.10 4.84 0.22", "144 (InGa2) 1.82 2.27 4.64 4.22 4.93 4.65 0.78", "145 (In3) 2.11 2.15 5.21 4.76 5.55 5.21 0.46", "146 (In4) 2.15 2.30 -1.60 -1.56 -1.64 -1.60 0.65", "147 (InGaZn) 1.83 2.12 4.85 4.46 5.09 4.86 0.86", "148 (In2Zn2) 1.98 2.34 -3.23 -3.04 -3.38 -3.20 0.51", "149 (In2Zn2) 1.96 2.22 -1.28 -1.25 -1.34 -1.27 0.41", "150 (In2Zn2) 1.94 2.63 -2.63 -2.46 -2.76 -2.62 0.30", "151 (In3Zn) 1.97 2.23 1.38 1.32 1.43 1.38 0.51", "152 (In3Zn) 1.95 2.36 3.31 3.15 3.42 3.30 0.52", "153 (In3Zn) 1.91 2.24 2.44 2.29 2.50 2.41 0.33", "154 (In3Ga) 1.87 2.49 -3.23 -3.10 -3.35 -3.25 0.34", "155 (In3Zn) 1.94 2.25 1.35 1.28 1.47 1.36 0.72", "156 (In2GaZn) 1.84 2.41 2.07 1.96 2.12 2.07 0.59", "157 (InZn4) 2.04 2.45 -1.71 -1.55 -1.87 -1.72 0.66", "158 (In2Zn2) 1.91 2.29 1.82 1.75 1.94 1.82 0.96", "159 (InGa2Zn) 1.87 2.63 4.27 4.05 4.40 4.28 0.35", "160 (In3) 2.02 2.14 5.79 5.28 6.11 5.78 0.08", "161 (In3Zn) 2.14 2.21 -2.79 -2.68 -2.92 -2.79 0.77", "162 (InGa2Zn) 1.88 2.35 2.47 2.30 2.58 2.48 0.84", "163 (In2Zn2) 1.96 2.13 0.91 0.87 0.99 0.90 0.66", "164 (InGaZn2) 1.83 2.52 2.62 2.49 2.69 2.62 0.60", "165 (InGaZn) 1.84 2.32 -3.48 -3.31 -3.59 -3.48 0.57", "166 (InZn2) 1.90 2.16 3.06 2.85 3.18 3.06 0.30", "167 (Ga2Zn) 1.83 1.94 4.89 4.58 5.06 4.91 0.43"], "mean_size_of_C_Q_MHz": {"all": {"r²SCAN": 3.32, "LAK": 3.11, "HSE06": 3.48, "semicore r²SCAN": 3.32}, "the 34 with 3 metals": {"r²SCAN": 4.63, "LAK": 4.29, "HSE06": 4.87, "semicore r²SCAN": 4.63}, "the 61 with 4 metals": {"r²SCAN": 2.62, "LAK": 2.48, "HSE06": 2.74, "semicore r²SCAN": 2.61}}}, "run_times": ["r²SCAN ground state, with core levels and field gradients, in VASP (168 atoms): 1,009 s on 16 vCPUs (Intel Xeon).", "LAK ground state, with core levels and field gradients, in VASP (168 atoms): 1,042 s on 16 vCPUs (Intel Xeon).", "HSE06 ground state, with core levels and field gradients, in VASP (168 atoms): 2,916 s on 16 vCPUs (Intel Xeon).", "semicore r²SCAN ground state, with core levels and field gradients, in VASP (168 atoms): 1,989 s on 16 vCPUs (Intel Xeon)."]}